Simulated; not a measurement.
{"material": "amorphous Ta₇₁Si₂₄Al₅ oxide", "nominal_atomic_percent": {"Al": 1.5, "O": 69.97, "Si": 7.21, "Ta": 21.32}, "how_its_cells_were_made": "The learned potential PET-MAD-S 1.6 cooled 6 melts of about 101 atoms (starting temperature 4100 to 4500 K) at 91 to 99 K/ps, with its pressure corrected to DFT's, to 45% of their starting temperature, and then to 300 K in a few ps. VASP, in r²SCAN+rVV10 without spin, then relaxed each glass's atoms and volume at 0 K. Springs kept the hot anions from pairing. So fast a quench leaves more disorder than a real glass has, and the composition may really crystallise or unmix.", "cells": 6, "density": {"method": "The volume that VASP's r²SCAN+rVV10 gave after the learned potential's quench.", "known_error": "It was 4% from the measured density (root mean square) in 45 oxide glasses and dense films.", "g_per_cm3": 5.95}, "thermal_conductivity": {"method": "Calculated by the harmonic theory of Allen and Feldman, in r²SCAN+rVV10 without spin, by our plane-wave PAW DFT code. That relaxed each cell's atoms again at its volume, to 0.003 eV/Å, and found its force constants by perturbation theory, at 500 eV and Γ. They were interpolated to 4×4×4 wavevectors, with the long-ranged forces of the Born charges. A mode's diffusivity sums its couplings to the others by the heat flux, and we gave that sum's delta function a Gaussian's standard deviation of 1.1 to 1.3 meV, which is four spacings of the lower half of the modes. The modes have Bose–Einstein statistics, and the structure is frozen at every temperature. Anharmonicity, the long free paths of sound waves, any electrons' heat and a film's interfaces are left out.", "known_error": "It usually reads low, and it failed its check on films. For about 55 bulk oxide glasses at room temperature, it gave a median 0.8 of the measured value, and 0.65 to 1.1 for eight in ten. About a quarter of those were measured as diffusivities, which we multiplied by our own heat capacities. For 19 oxide and nitride films the median was 0.8 too, but that range was 0.5 to 1.6, and it predicted the changes between one laboratory's films no better than assuming none. In–Zn and In–Ga–Zn oxides read 0.45 to 0.75, and no oxide of Hf or Zr could be checked. Other temperatures are nearly unchecked, and the cold values can be much lower still, as Si₃N₄'s was at 100 K.", "numerical_tests": "In tests on three to fourteen oxide cells each, other k-points, a higher cutoff or HSE06 moved the value at 300 K by under 2%. Twice the atoms moved Al₂O₃'s by 2%, and SiO₂'s by −1 ± 8%. VASP's force constants, with our own sum, agreed within 3% in two cells.", "at_300_k_w_per_m_k": 0.584, "its_standard_error_over_the_cells": 0.01, "by_cell_at_300_k_w_per_m_k": {"1": 0.562, "2": 0.586, "3": 0.628, "4": 0.543, "5": 0.607, "6": 0.579}, "thermal_diffusivity_at_300_k_mm2_per_s": 0.293, "by_temperature_w_per_m_k": {"100 K": 0.309, "150 K": 0.412, "200 K": 0.486, "250 K": 0.541, "300 K": 0.584, "400 K": 0.644, "500 K": 0.681, "600 K": 0.704}}, "minimum_thermal_conductivity": {"method": "Cahill and Pohl's formula, for comparison, with the speeds of sound from Voigt's averages of VASP's r²SCAN+rVV10 elastic constants. For those a learned potential proposed how the ions follow a strain.", "known_error": "For about 75 oxides and nitrides, the value at 300 K was a median 1.0 times the measured one, and 0.7 to 1.6 for eight in ten. Such cells' Young's moduli average about a fifth under the measured ones, so the speeds are probably a tenth low.", "longitudinal_and_transverse_speeds_km_per_s": [3.92, 2.28], "at_300_k_w_per_m_k": 0.74, "at_high_temperature_w_per_m_k": 0.79}, "thermodynamics": {"method": "Our harmonic sums over the same r²SCAN+rVV10 modes of our DFT code, at constant volume.", "known_error": "They weren't checked against measurements. They leave out anharmonicity, expansion, the glass transition and the configurational entropy.", "heat_capacity_j_per_g_k": {"100 K": 0.14, "150 K": 0.207, "200 K": 0.26, "250 K": 0.302, "300 K": 0.335, "400 K": 0.38, "500 K": 0.408, "600 K": 0.426}, "vibrational_entropy_at_300_k_j_per_k_and_mole_of_atoms": 18.8, "zero_point_energy_mev_per_atom": 79.9}, "vibrations": {"method": "Our sums over the same harmonic r²SCAN+rVV10 modes and Allen–Feldman diffusivities of our DFT code, with the cells pooled. A participation ratio is 1 where all atoms share a mode's energy equally.", "known_error": "They weren't checked against measurements. In four cells of various glasses, VASP's wavenumbers agreed within about 5 cm⁻¹ (root mean square). So small a cell describes the lowest band poorly, and overstates a localised mode's participation ratio.", "columns": ["per cent of the modes", "their mean diffusivity in mm²/s", "per cent of the conductivity at 300 K", "their mean participation ratio at Γ", "per cent of the infrared intensity at Γ, by the Born charges of every cell"], "by_wavenumber_per_cm": {"0 to 100": [10.2, 0.502, 24.9, 0.24, 0.5], "100 to 200": [15.8, 0.332, 24.5, 0.35, 2.7], "200 to 300": [15.0, 0.289, 18.8, 0.39, 8.2], "300 to 400": [13.5, 0.247, 13.0, 0.35, 10.6], "400 to 500": [10.8, 0.173, 6.3, 0.25, 8.7], "500 to 600": [7.8, 0.127, 2.8, 0.15, 11.1], "600 to 700": [7.5, 0.193, 3.3, 0.16, 21.5], "700 to 800": [5.2, 0.279, 2.7, 0.17, 11.3], "800 to 900": [4.3, 0.29, 1.8, 0.17, 10.0], "900 to 1000": [4.6, 0.248, 1.3, 0.15, 7.7], "1000 to 1100": [4.1, 0.188, 0.6, 0.12, 6.0], "1100 to 1200": [1.2, 0.089, 0.1, 0.05, 1.8]}}, "dielectric_response": {"method": "Perturbation theory in r²SCAN+rVV10 by our DFT code, on a shifted 2×2×2 mesh, with the ions' part from the harmonic modes at Γ. One soft mode can dominate that part in a cell, so these are medians over every cell.", "known_error": "These weren't themselves checked against measurements. In 356 oxide cells both constants were a median 2% above those of a method in VASP, whose static constant erred by about 25% against measured oxides. That one was 1.6 to 1.8 times too high for five of nine films with much La or Zr, and only 0.4 to 0.6 of the four highest measured constants, those of Nb₂O₅, SrTa₂O₆, LaLuO₃ and a bismuth borate.", "electronic_dielectric_constant": 3.47, "static_dielectric_constant": 12.4, "mean_born_charges_e": {"Al": 3.19, "O": -2.21, "Si": 3.82, "Ta": 5.75}}, "run_times": ["r²SCAN+rVV10 relaxation, perturbation theory with a field and Allen–Feldman sums in our DFT code, 6 runs (97 to 103 atoms): 480 to 1,107 s each on 16 vCPUs (AMD EPYC)."]}